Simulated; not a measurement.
{"material": "Cu(111) on Re-ended ReB₂(0001) (rhenium diboride structure)", "family": "metal films on borides", "design": {"metal": "Cu(111)", "substrate": "ReB2(0001):Re"}, "interface": "Cu(111) on Re-ended ReB₂(0001) (rhenium diboride structure)", "metal_structure": "fcc", "model": "A clean film on a clean face, at 0 K. It is strained to a common cell with at least six of its atoms to a layer, and never to a smaller one or a multiple of that, even where the two lattices match, so it usually meets the face at many different sites. The work of adhesion is the work to part them, or twice the metal's surface energy if that is less. The contact angle follows from it by the Young–Dupré equation.", "method": "r²SCAN+rVV10 with PAW at 450 eV, in the DFT code. The learned potential PET-MAD searched for the face's reconstruction and the film's placing, and DFT relaxed the lowest that it found, with the ceramic's lower half held and the film's outer layers rigid. There is no dipole correction. Each material's crystal and surface energy, and an insulator's band edges, were calculated once beforehand, and aren't among this design's timed runs.", "check_against_measurements": {"summary": "The work of adhesion was compared with published wetting, mostly read at second hand (Samsonov 1973, Passerone 2006 and 2007, and others). Nearly all is of liquid drops, whose works were divided by 0.78, the median ratio of the liquids' measured tensions to the calculated surface energies. On 18 pairs, changes were 1.21 J/m² off, against 1.36 for predicting none. All 18 were calculated to wet fully, though 13 were measured at over 90°, perhaps on oxidised faces. Each value is then twice the metal's surface energy, whatever the substrate. With one disputed pair, Cu on TiB₂, the method is no better than predicting no change. The height is unchecked. Those pairs are all on TiB₂, ZrB₂ and HfB₂, so the other borides are unchecked, as are films of Sb, Bi and compounds.", "properties": {"work of adhesion": {"bar": "missed, with an error in a change of 1.21 J/m² where at most 0.45 was allowed, and 55% of signs right where 80% were needed", "least_change_taken_as_resolved": "1.3 J/m²"}}}, "warnings": ["This face's ending names its highest atoms, or an ionic crystal's highest cation, which needn't make up its whole outer plane."], "work_of_adhesion_J_per_m2": 3.71, "work_to_part_J_per_m2": 4.03, "work_to_part_before_sides_relax_J_per_m2": 4.33, "work_to_part_by_PET_MAD_J_per_m2": 3.92, "given_back_as_sides_relax_J_per_m2": {"film": 0.2, "ceramic": 0.1}, "contact_angle_degrees": 0, "metal_surface_energy_J_per_m2": 1.85, "ceramic_surface_energy_mean_of_both_faces_J_per_m2": 4.27, "first_layer_above_highest_ceramic_atom_angstrom": 2.21, "first_layer_to_nearest_ceramic_atom": {"Cu–Re": {"least_angstrom": 2.47, "mean_angstrom": 2.56, "film_atoms": 9, "film_atoms_near_the_least": 9, "near_means_within_angstrom": 0.35}, "Cu–B": {"least_angstrom": 3.66, "mean_angstrom": 3.79, "film_atoms": 9, "film_atoms_near_the_least": 9, "near_means_within_angstrom": 0.35}}, "in_the_top_angstrom_of_a_cell_of_the_bare_face": "1 Re", "area_angstrom2": 50.9, "film_principal_strains": [0.0148, 0.0148], "angle_as_laid_between_film_shortest_in_plane_bond_and_face_shortest_repeat_degrees": 19.1, "k_mesh": [4, 4, 1], "crystals": ["ReB₂ is indexed in P63/mmc, with a = 2.897 Å, c = 7.457 Å, as DFT relaxed it. It started from the Crystallography Open Database's entry 2310090, which PET-MAD relaxed first."], "structure_relaxed_by_PET_MAD": {"cell_angstrom": [[-1.449, 7.527, 0.0], [-7.243, 2.509, 0.0], [0.0, 0.0, 32.219]], "elements": ["Re", "Re", "Re", "Re", "Re", "Re", "Re", "B", "B", "B", "B", "B", "B", "B", "B", "B", "B", "B", "B", "B", "B", "Re", "Re", "Re", "Re", "Re", "Re", "Re", "B", "B", "B", "B", "B", "B", "B", "B", "B", "B", "B", "B", "B", "B", "Re", "Re", "Re", "Re", "Re", "Re", "Re", "B", "B", "B", "B", "B", "B", "B", "B", "B", "B", "B", "B", "B", "B", "Re", "Re", "Re", "Re", "Re", "Re", "Re", "B", "B", "B", "B", "B", "B", "B", "B", "B", "B", "B", "B", "B", "B", "Cu", "Cu", "Cu", "Cu", "Cu", "Cu", "Cu", "Cu", "Cu", "Cu", "Cu", "Cu", "Cu", "Cu", "Cu", "Cu", "Cu", "Cu", "Cu", "Cu", "Cu", "Cu", "Cu", "Cu", "Cu", "Cu", "Cu", "Cu", "Cu", "Cu", "Cu", "Cu", "Cu", "Cu", "Cu", "Cu"], "positions_angstrom": [[-1.363, 4.22, 18.307], [-5.805, 6.679, 18.302], [-7.242, 4.176, 18.279], [-4.358, 4.082, 18.305], [-7.249, 9.217, 18.304], [-2.88, 1.658, 18.303], [-2.982, 6.735, 18.306], [-2.874, 3.347, 16.884], [-7.239, 5.846, 16.852], [-1.448, 0.836, 16.851], [-5.803, 3.338, 16.848], [-1.469, 5.867, 16.883], [-5.796, 8.36, 16.875], [-4.355, 5.823, 16.88], [-1.451, 4.186, 16.15], [-5.793, 6.684, 16.14], [-7.244, 4.179, 16.129], [-4.34, 4.174, 16.147], [-7.25, 9.196, 16.141], [-2.896, 1.674, 16.14], [-2.905, 6.682, 16.148], [-2.895, 3.345, 14.63], [-7.243, 5.853, 14.622], [-1.45, 0.833, 14.621], [-5.794, 3.342, 14.621], [-1.452, 5.853, 14.63], [-5.795, 8.361, 14.628], [-4.345, 5.849, 14.63], [-1.45, 4.18, 13.112], [-5.795, 6.689, 13.112], [-7.244, 4.18, 13.109], [-4.346, 4.179, 13.112], [-7.245, 9.197, 13.112], [-2.899, 1.672, 13.112], [-2.9, 6.688, 13.112], [-2.899, 3.344, 12.398], [-7.244, 5.854, 12.394], [-1.451, 0.835, 12.394], [-5.796, 3.344, 12.394], [-1.45, 5.853, 12.398], [-5.796, 8.362, 12.397], [-4.347, 5.853, 12.398], [-1.449, 4.182, 10.878], [-5.794, 6.691, 10.878], [-7.243, 4.182, 10.878], [-4.346, 4.182, 10.878], [-7.243, 9.2, 10.878], [-2.897, 1.673, 10.878], [-2.897, 6.691, 10.878], [-2.897, 3.345, 9.368], [-7.243, 5.854, 9.368], [-1.448, 0.836, 9.368], [-5.794, 3.345, 9.368], [-1.448, 5.854, 9.368], [-5.794, 8.363, 9.368], [-4.346, 5.854, 9.368], [-1.448, 4.182, 8.676], [-5.794, 6.69, 8.676], [-7.243, 4.182, 8.676], [-4.345, 4.182, 8.676], [-7.243, 9.2, 8.676], [-2.897, 1.672, 8.676], [-2.897, 6.69, 8.676], [-2.896, 3.345, 7.167], [-7.242, 5.854, 7.167], [-1.448, 0.836, 7.167], [-5.794, 3.345, 7.167], [-1.448, 5.854, 7.167], [-5.794, 8.363, 7.167], [-4.345, 5.854, 7.167], [-2.896, 5.017, 5.5], [-7.242, 7.526, 5.5], [-1.448, 2.508, 5.5], [-5.794, 5.017, 5.5], [-8.691, 10.036, 5.5], [-4.345, 2.508, 5.5], [-4.345, 7.526, 5.5], [-4.345, 4.181, 5.547], [-1.448, 4.181, 5.547], [-2.896, 1.672, 5.547], [-7.242, 4.181, 5.547], [-2.896, 6.69, 5.547], [-7.242, 9.199, 5.547], [-5.793, 6.69, 5.547], [-7.663, 10.678, 20.5], [-5.445, 9.816, 20.528], [-10.072, 11.412, 20.506], [-7.14, 7.92, 20.524], [-4.68, 7.398, 20.515], [-9.365, 8.827, 20.621], [-8.227, 13.091, 20.502], [-5.737, 12.556, 20.623], [-10.799, 13.823, 20.655], [-8.65, 11.725, 22.594], [-6.221, 10.946, 22.602], [-11.088, 12.492, 22.642], [-8.087, 9.233, 22.633], [-5.749, 8.382, 22.594], [-10.544, 10.02, 22.598], [-9.171, 14.221, 22.608], [-6.762, 13.455, 22.628], [-11.54, 15.082, 22.666], [-9.61, 12.846, 24.663], [-7.196, 12.01, 24.663], [-4.781, 11.174, 24.663], [-9.127, 10.337, 24.663], [-6.713, 9.501, 24.663], [-4.298, 8.665, 24.663], [-8.644, 7.828, 24.663], [-6.23, 6.992, 24.663], [-3.816, 6.156, 24.663], [-7.678, 10.616, 26.719], [-5.264, 9.78, 26.719], [-10.093, 11.452, 26.719], [-7.196, 8.107, 26.719], [-4.781, 7.271, 26.719], [-9.61, 8.943, 26.719], [-8.161, 13.125, 26.719], [-5.747, 12.289, 26.719], [-10.576, 13.962, 26.719]]}, "structure_relaxed_by_DFT": {"cell_angstrom": [[-1.449, 7.527, 0.0], [-7.243, 2.509, 0.0], [0.0, 0.0, 32.219]], "elements": ["Re", "Re", "Re", "Re", "Re", "Re", "Re", "B", "B", "B", "B", "B", "B", "B", "B", "B", "B", "B", "B", "B", "B", "Re", "Re", "Re", "Re", "Re", "Re", "Re", "B", "B", "B", "B", "B", "B", "B", "B", "B", "B", "B", "B", "B", "B", "Re", "Re", "Re", "Re", "Re", "Re", "Re", "B", "B", "B", "B", "B", "B", "B", "B", "B", "B", "B", "B", "B", "B", "Re", "Re", "Re", "Re", "Re", "Re", "Re", "B", "B", "B", "B", "B", "B", "B", "B", "B", "B", "B", "B", "B", "B", "Cu", "Cu", "Cu", "Cu", "Cu", "Cu", "Cu", "Cu", "Cu", "Cu", "Cu", "Cu", "Cu", "Cu", "Cu", "Cu", "Cu", "Cu", "Cu", "Cu", "Cu", "Cu", "Cu", "Cu", "Cu", "Cu", "Cu", "Cu", "Cu", "Cu", "Cu", "Cu", "Cu", "Cu", "Cu", "Cu"], "positions_angstrom": [[-1.336, 4.231, 18.28], [-5.792, 6.685, 18.29], [-7.237, 4.19, 18.252], [-4.358, 4.073, 18.277], [-7.244, 9.218, 18.289], [-2.874, 1.675, 18.29], [-2.987, 6.765, 18.28], [-2.862, 3.361, 16.864], [-7.234, 5.853, 16.824], [-1.44, 0.848, 16.823], [-5.8, 3.35, 16.823], [-1.469, 5.882, 16.863], [-5.79, 8.369, 16.854], [-4.349, 5.825, 16.861], [-1.445, 4.198, 16.132], [-5.783, 6.69, 16.128], [-7.239, 4.185, 16.107], [-4.33, 4.178, 16.13], [-7.247, 9.199, 16.128], [-2.893, 1.685, 16.128], [-2.904, 6.687, 16.132], [-2.886, 3.352, 14.604], [-7.24, 5.859, 14.596], [-1.446, 0.837, 14.596], [-5.79, 3.347, 14.596], [-1.452, 5.862, 14.605], [-5.791, 8.366, 14.606], [-4.344, 5.849, 14.604], [-1.446, 4.186, 13.1], [-5.791, 6.692, 13.1], [-7.241, 4.183, 13.097], [-4.341, 4.181, 13.1], [-7.242, 9.2, 13.1], [-2.896, 1.675, 13.1], [-2.898, 6.691, 13.1], [-2.894, 3.346, 12.369], [-7.241, 5.856, 12.366], [-1.448, 0.836, 12.367], [-5.792, 3.346, 12.366], [-1.448, 5.856, 12.369], [-5.793, 8.364, 12.372], [-4.344, 5.854, 12.369], [-1.449, 4.182, 10.878], [-5.794, 6.691, 10.878], [-7.243, 4.182, 10.878], [-4.346, 4.182, 10.878], [-7.243, 9.2, 10.878], [-2.897, 1.673, 10.878], [-2.897, 6.691, 10.878], [-2.897, 3.345, 9.368], [-7.243, 5.854, 9.368], [-1.448, 0.836, 9.368], [-5.794, 3.345, 9.368], [-1.448, 5.854, 9.368], [-5.794, 8.363, 9.368], [-4.346, 5.854, 9.368], [-1.448, 4.182, 8.676], [-5.794, 6.69, 8.676], [-7.243, 4.182, 8.676], [-4.345, 4.182, 8.676], [-7.243, 9.2, 8.676], [-2.897, 1.672, 8.676], [-2.897, 6.69, 8.676], [-2.896, 3.345, 7.167], [-7.242, 5.854, 7.167], [-1.448, 0.836, 7.167], [-5.794, 3.345, 7.167], [-1.448, 5.854, 7.167], [-5.794, 8.363, 7.167], [-4.345, 5.854, 7.167], [-2.896, 5.017, 5.5], [-7.242, 7.526, 5.5], [-1.448, 2.508, 5.5], [-5.794, 5.017, 5.5], [-8.691, 10.036, 5.5], [-4.345, 2.508, 5.5], [-4.345, 7.526, 5.5], [-4.345, 4.181, 5.547], [-1.448, 4.181, 5.547], [-2.896, 1.672, 5.547], [-7.242, 4.181, 5.547], [-2.896, 6.69, 5.547], [-7.242, 9.199, 5.547], [-5.793, 6.69, 5.547], [-7.664, 10.694, 20.455], [-5.467, 9.794, 20.496], [-10.069, 11.38, 20.459], [-7.137, 7.93, 20.497], [-4.702, 7.414, 20.496], [-9.358, 8.806, 20.55], [-8.263, 13.103, 20.459], [-5.76, 12.587, 20.551], [-10.845, 13.799, 20.567], [-8.657, 11.725, 22.531], [-6.223, 10.952, 22.528], [-11.09, 12.488, 22.556], [-8.092, 9.239, 22.549], [-5.756, 8.382, 22.55], [-10.543, 10.012, 22.526], [-9.193, 14.217, 22.53], [-6.778, 13.453, 22.55], [-11.547, 15.077, 22.579], [-9.611, 12.838, 24.569], [-7.196, 12.002, 24.569], [-4.782, 11.166, 24.569], [-9.128, 10.329, 24.569], [-6.714, 9.493, 24.569], [-4.299, 8.656, 24.569], [-8.645, 7.82, 24.569], [-6.231, 6.984, 24.569], [-3.816, 6.147, 24.569], [-7.679, 10.608, 26.625], [-5.265, 9.772, 26.625], [-10.094, 11.444, 26.625], [-7.196, 8.099, 26.625], [-4.782, 7.263, 26.625], [-9.611, 8.935, 26.625], [-8.162, 13.117, 26.625], [-5.748, 12.281, 26.625], [-10.576, 13.954, 26.625]]}, "work_of_adhesion_is_capped": "The calculated work to part is larger than the metal's own work of cohesion, so the work of adhesion is the latter. The work to part is the interface's, and a margin of under about 0.1 J/m² doesn't settle which would break first.", "run_times": ["search of a film's placings with PET-MAD (120 atoms): 56 s on 16 vCPUs (AMD EPYC).", "r²SCAN+rVV10 relaxation of a slab, 5 runs (36 to 120 atoms): 100 to 229 s each on 16 vCPUs (AMD EPYC, Intel Xeon)."]}